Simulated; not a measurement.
{"formula": "Hf2RuAu6", "space_group": "C2/m", "property": "electric field gradients and quadrupole couplings", "method": {"name": "r²SCAN", "program": "dft", "known_error": "These runs use's own PAW data, which differ from the ground state's."}, "notes": ["The gradients are for atoms at rest. Vzz is the tensor's principal value of largest size. A coupling is the size of eQVzz/h, for the isotope's tabulated quadrupole moment Q (Stone, IAEA, INDC(NDS)-0833, 2021). A site's number counts its element's sites in the structure's order.", "Spin–orbit coupling is left out, which can move the gradients at and beside Hf and Au. In our tests it moved some heavy elements' by next to nothing, and Bi's in Bi₂Se₃ by over half."], "caution": "Some of these results are doubtful; see the notes after them.", "values": {"sites": {"Hf": {"Vzz_1e21_V_per_m2": 3.42, "asymmetry": 0.9, "isotope": "177Hf", "quadrupole_coupling_size_MHz": 279, "highest_NQR_line_MHz": 54.5}, "Ru": {"Vzz_1e21_V_per_m2": -9.17, "asymmetry": 0.71, "isotope": "101Ru", "quadrupole_coupling_size_MHz": 102, "highest_NQR_line_MHz": 28.3}, "Au1": {"Vzz_1e21_V_per_m2": -11.2, "asymmetry": 0.98, "isotope": "197Au", "quadrupole_coupling_size_MHz": 148, "highest_NQR_line_MHz": 85.1}, "Au2": {"Vzz_1e21_V_per_m2": -9.54, "asymmetry": 0.19, "Vzz_axis": "towards a neighbouring Hf", "isotope": "197Au", "quadrupole_coupling_size_MHz": 126, "highest_NQR_line_MHz": 63.5}, "Au3": {"Vzz_1e21_V_per_m2": 6.08, "asymmetry": 0.62, "Vzz_axis": "at 47° to its shortest bond (to Hf)", "isotope": "197Au", "quadrupole_coupling_size_MHz": 80.4, "highest_NQR_line_MHz": 42.7}}}, "structure": {"cell": {"a": 13.064, "b": 3.851, "c": 6.728, "beta": 111.4}, "sites": [["Hf", "4i", 0.4448, 0, 0.7001], ["Ru", "2a", 0, 0, 0], ["Au", "4i", 0.1035, 0, 0.6629], ["Au", "4i", 0.2231, 0, 0.3365], ["Au", "4i", 0.3356, 0, 0.9988]], "relaxed_in": "r²SCAN", "starting_structure": "a calculated one from the Alexandria database"}, "ground_state": {"method": "r²SCAN", "program": "dft", "energy_above_hull_meV_per_atom": 53, "magnetic_order": "none"}, "notes_on_the_results": {"notes": ["By Löwdin's projections in the DFT code, Au1's d orbitals hold 9.62 electrons, and dxy + dx²−y² − (dxz + dyz)/2 − dz² is −0.03, with z along the axis of Vzz; Au2's d orbitals hold 9.63 electrons, and dxy + dx²−y² − (dxz + dyz)/2 − dz² is +0.02, with z along the axis of Vzz; Au3's d orbitals hold 9.64 electrons, and dxy + dx²−y² − (dxz + dyz)/2 − dz² is +0.02, with z along the axis of Vzz. These counts move charge from anions to cations, so they compare only between sites with like neighbours, and to about 0.03 electron. A positive imbalance makes Vzz more positive, but uneven p orbitals, which aren't counted, often outweigh it.", "The gradient at Au1, Au2 and Au3 is less sure than the known error says. Those of linear gold(I) were 11 to 38% too small, and those of square-planar gold(III) up to 1.9 mm/s off, most of all where the measured one is near zero.", "At Hf and Ru, a coarser mesh of k-points may change the gradient by up to a quarter, or by 0.04 × 10²¹ V/m² where it is small.", "Where the asymmetry is near 1, Vzz's sign and axis say little."]}, "run_times": {"this_property": ["r²SCAN single point with electric field gradients (9 atoms, 2,916 k-points): 82 s on 16 vCPUs (Intel Xeon).", "r²SCAN single point with electric field gradients on a coarser k-mesh as a check (9 atoms, 1,280 k-points): 45 s on 16 vCPUs (Intel Xeon).", "r²SCAN single point (9 atoms, 648 k-points): 14 s on 16 vCPUs (AMD EPYC).", "Together these used 38 vCPU-minutes."]}}